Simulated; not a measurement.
{"formula": "AgInSe2", "space_group": "Pna2_1", "property": "electric field gradients and quadrupole couplings", "method": {"name": "r²SCAN+rVV10", "program": "dft", "known_error": "In our tests on 74 crystals, 83 quadrupole couplings of various elements lay typically 10% from the measured ones, and within 25% four times in five, though small ones can be far off."}, "notes": ["The gradients are for atoms at rest. Vzz is the tensor's principal value of largest size. A coupling is the size of eQVzz/h, for the isotope's tabulated quadrupole moment Q (Stone, IAEA, INDC(NDS)-0833, 2021). A site's number counts its element's sites in the structure's order.", "Spin–orbit coupling is left out, which can move the gradients at and beside In. In our tests it moved some heavy elements' by next to nothing, and Bi's in Bi₂Se₃ by over half.", "The remaining notes are on the crystal's structure and ground state.", "r²SCAN+rVV10 puts Cu's and Ag's filled d levels too high, so such a compound's gap is typically 0.6 to 1.1 eV too narrow, and can close."], "structure": {"cell": {"a": 7.324, "b": 8.603, "c": 7.016}, "sites": [["Ag", "4a", 0.092, 0.1224, 0], ["In", "4a", 0.0772, 0.6256, 0.0053], ["Se", "4a", 0.072, 0.626, 0.6342], ["Se", "4a", 0.0867, 0.1253, 0.6249]], "relaxed_in": "r²SCAN+rVV10", "starting_structure": "a calculated one from the Open Quantum Materials Database"}, "values": {"sites": {"Ag": {"Vzz_1e21_V_per_m2": 1.68, "asymmetry": 0.73}, "In": {"Vzz_1e21_V_per_m2": -1.08, "asymmetry": 0.58, "Vzz_axis": "at 57° to its shortest bond (to Se)", "isotope": "115In", "quadrupole_coupling_size_MHz": 20.2, "highest_NQR_line_MHz": 3.27}, "Se1": {"Vzz_1e21_V_per_m2": -16.5, "asymmetry": 0.74}, "Se2": {"Vzz_1e21_V_per_m2": -15.5, "asymmetry": 0.68}}}, "ground_state": {"method": "r²SCAN+rVV10", "program": "dft", "energy_above_hull_meV_per_atom": 0, "magnetic_order": "none"}, "notes_on_the_results": {"notes": ["By Löwdin's projections, In's p orbital along the axis of Vzz holds 0.53 electrons, and the two across it 0.52 each on average. These counts move charge from anions to cations, so they compare only between sites with like neighbours, and to about 0.03 electron. In our tests an imbalance of under 0.2 electron followed the gradient poorly."]}, "run_times": {"this_property": ["r²SCAN+rVV10 single point with electric field gradients (16 atoms, 96 k-points): 16 s on 16 vCPUs (AMD EPYC).", "r²SCAN+rVV10 single point (16 atoms, 96 k-points): 29 s on 16 vCPUs (AMD EPYC).", "Together these used 12 vCPU-minutes."]}}